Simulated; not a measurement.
{"formula": "La8PdIn2", "space_group": "Immm", "property": "relaxed structure and formation energy", "method": {"name": "r²SCAN", "program": "dft", "known_error": "On alloys and other crystals with few anions or none in our tests, it missed measured formation enthalpies by 0.05 eV per atom and volumes by 1.5% on average. Its competing phases and elements may have used any of our builds. Put on one zero, their energies agreed within 0.13 meV per atom in nine of ten, but about one magnetic run in fifty ended in another state."}, "notes": ["A learned potential took the relaxation's first steps, and DFT finished it. No distortion of lower symmetry was looked for, except any that an order of spins or orbitals brings, so the crystal may be unstable against one.", "The hull is built from a list of measured and predicted phases of these elements, in the same method. Most of those were relaxed by a learned potential and then loosely by DFT, which in a few left the potential's cell as it was.", "In our tests the cohesive energies of 22 transition metals missed by 0.4 eV per atom on average, and a compound carries its elements' errors in proportion.", "The states at the Fermi level are averaged over about 0.1 eV.", "A label such as La1 counts that element's sites, in the structure's order.", "The formation energy is relative to double hcp La, fcc Pd (ferromagnetic in r²SCAN, unlike the real metal; the moments lower that metal by about 10 meV per Pd atom) and tetragonal In.", "Our list of phases has no other structure of this formula, so none was compared."], "structure": {"cell": {"a": 5.655, "b": 7.284, "c": 17.119}, "sites": [["La", "4g", 0, 0.2497, 0], ["La", "4i", 0, 0, 0.204], ["La", "8l", 0, 0.236, 0.3698], ["Pd", "2b", 0, 0.5, 0.5], ["In", "4j", 0.5, 0, 0.316]], "relaxed_in": "r²SCAN", "before_relaxation": {"source": "a calculated one from the Alexandria database", "space_group": "Immm", "cell": {"a": 5.661, "b": 7.277, "c": 17.059}, "sites": [["La", "4g", 0, 0.2547, 0], ["La", "4i", 0, 0, 0.2008], ["La", "8l", 0, 0.2373, 0.3687], ["Pd", "2b", 0, 0.5, 0.5], ["In", "4j", 0.5, 0, 0.3155]]}}, "values": {"formation_energy_eV_per_atom": -0.387, "energy_above_hull_meV_per_atom": 58, "cohesive_energy_eV_per_atom": 4.05, "band_gap_eV": 0.0, "states_at_fermi_level_per_eV_per_atom": 1.09, "unenhanced_sommerfeld_coefficient_mJ_per_K2_per_mol_of_atoms": 2.58, "density_g_per_cm3": 6.82, "volume_Å3_per_atom": 32.05, "magnetic_order": "none", "dimensions_of_bonding": 3, "is_polar": false, "nearest_neighbours_Å": {"La–Pd": 2.94, "La–La": 3.32, "La–In": 3.42}, "neighbours": {"La1": "2 Pd at 3.36 Å, 8 La at 3.60 to 3.94 Å and 2 In at 3.64 Å", "La2": "8 La (2 at 3.32, 4 at 3.65 and 2 at 3.94 Å) and 4 In (2 at 3.42 and 2 at 3.66 Å)", "La3": "1 Pd at 2.94 Å, 7 La at 3.32 to 3.85 Å and 3 In (2 at 3.43 and 1 at 3.72 Å)", "Pd": "8 La (4 at 2.94 and 4 at 3.36 Å) [cube]", "In": "12 La at 3.42 to 3.72 Å [anticuboctahedron]"}, "lowest_mixture_of_other_formulas": [{"formula": "La3In", "space_group": "P6_3/mmc", "share_of_atoms": 0.727, "formation_energy_eV_per_atom": -0.392, "structure_is_by_analogy": true}, {"formula": "La7Pd3", "space_group": "P6_3mc", "share_of_atoms": 0.227, "formation_energy_eV_per_atom": -0.534, "structure_is_from": "the Materials Project"}, {"formula": "LaPd", "space_group": "Cmcm", "share_of_atoms": 0.045, "formation_energy_eV_per_atom": -0.844, "structure_is_from": "the Materials Project"}], "energy_above_that_mixture_meV_per_atom": 58}, "notes_on_the_results": {"notes": ["The La₃In in the mixture lies 6 meV per atom below a measured form, which is in space group Pm-3m (COD 1538828).", "No lower state came from starting with parallel or opposed spins."]}, "run_times": {"relaxation_and_ground_state": ["The learned potential PET-MAD, first guess at the structure, which DFT may not use (11 atoms): 24 s on 4 vCPUs (AMD EPYC).", "r²SCAN single point, 13 runs (11 atoms): from 25 s (128 k-points, light settings) to 98 s (120 k-points, spin-polarised, light settings) on 4 vCPUs (AMD EPYC), summing to 15 min.", "r²SCAN single point, 5 runs (spin-polarised, light settings): from 25 s (11 atoms, 120 k-points) to 2.1 min (22 atoms, 64 k-points) on 16 vCPUs (AMD EPYC), summing to 4.7 min.", "r²SCAN relaxation (11 atoms, 128 k-points, 7 steps): 35 s on 16 vCPUs (Intel Xeon).", "r²SCAN single point with band energies (11 atoms, 144 k-points, bands at 110 k-points): 19 s on 16 vCPUs (AMD EPYC).", "Together these used 2.5 vCPU-hours."]}}